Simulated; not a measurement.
{"formula": "NdPO4", "space_group": "P2_1/c", "property": "the elastic constants, and the bulk, shear and Young's moduli", "method": {"name": "small strains, starting from the crystal as relaxed in BEEF-vdW", "program": "VASP 6.6.1", "run_in": "BEEF-vdW", "as_run": ["VASP strained the relaxed crystal, in BEEF-vdW."], "in_general": "The cell is strained slightly along each independent direction, its atoms are relaxed, and the elastic constants are read from the stresses, in the ground state's own method and magnetic order. The moduli are Hill's means for a dense polycrystal at 0 K. They say how a perfect crystal gives at first, and nothing of when it yields or breaks. Our DFT code, VASP or ABINIT gives the forces and stresses, and our own scripts fit the constants to them. Outside our DFT code they also relax the atoms, and they correct VASP's stress for its cutoff.", "caveats": ["Our PAW files hold the 4f electrons of Nd in the core, as those of a trivalent ion, so its 4f moments and levels are left out unless a method treats that shell by name."]}, "notes": ["VASP strained the relaxed crystal, in BEEF-vdW."], "values": {"bulk_modulus_in_GPa": 108, "shear_modulus_in_GPa": 55, "Young's_modulus_in_GPa": 140}, "structure": {"cell": {"a": 6.473, "b": 7.058, "c": 8.229, "beta": 125.9}, "sites": [["Nd", "4e", 0.1873, 0.1569, 0.2846], ["P", "4e", 0.3083, 0.6608, 0.1971], ["O", "4e", 0.1182, 0.6693, 0.6186], ["O", "4e", 0.1889, 0.505, 0.2502], ["O", "4e", 0.3375, 0.6018, 0.0302], ["O", "4e", 0.4166, 0.2103, 0.1258]], "relaxed_in": "BEEF-vdW", "starting_structure": "a measured one from the Crystallography Open Database"}, "notes_on_the_results": {"notes": ["Elastic constants in GPa (atoms relaxed under strains of about 1%, x along a and y in the plane of a and b): C₁₁ = 235, C₁₂ = 65.3, C₁₃ = 69.0, C₂₂ = 197, C₂₃ = 66.2, C₃₃ = 162, C₄₄ = 51.7, C₅₅ = 49.3, C₆₆ = 50.0, C₁₅ = −0.8, C₂₅ = −16.5, C₃₅ = −13.6, C₄₆ = −11.5.", "A polycrystal, by Hill's mean: bulk modulus 108 GPa, shear modulus 54.6 GPa, Young's modulus 140 GPa, Poisson's ratio 0.28."]}, "run_times": {"this_calculation": ["The learned potential PET-OMat, finite-difference Hessian to precondition DFT's relaxation, 9 runs (24 atoms): 10 to 17 s each on 4 vCPUs, summing to 2.2 min.", "VASP, BEEF-vdW relaxation in a fixed cell for the elastic constants, 9 runs (24 atoms, 60 k-points): from 2.7 min (2 steps) to 11 min (3 steps) on 32 vCPUs, summing to 53 min.", "Together these used 28 vCPU-hours."]}}